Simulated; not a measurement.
{"formula": "Ta6Mo5Au", "space_group": "Immm", "property": "Bader charges", "method": {"name": "r²SCAN, with Bader's analysis of the density", "program": "our DFT code", "known_error": "In our tests on over 100 crystals, our DFT code's and VASP's mean charges of an element differed by 0.01 e in the median, and by about 0.3 e at most, in perchlorates, where our DFT code's match a calculation with all the electrons."}, "notes": ["Sites are numbered by element in the order of the structure's list, and are given only where an element's atoms differ by 0.05 e or more.", "A Bader charge is not an oxidation state: in a salt it's usually smaller, and in an alloy it also counts how the atoms share the space.", "Our own script averages the atoms' charges, and gives any maximum of the density on a bond between two like atoms of a non-metal or metalloid to those atoms.", "Electrons between the atoms, as in an electride, count as an atom's unless the density has a maximum there.", "The values leave out spin–orbit coupling."], "values": {"mean_charges_e": {"Ta": 0.72, "Mo": -0.54, "Au": -1.57}, "charges_of_unlike_sites_e": {"Ta1": 0.76, "Ta2": 0.7}, "mean_basin_volumes_Å3": {"Ta": 15.2, "Mo": 17.7, "Au": 21.6}}, "structure": {"cell": {"a": 4.561, "b": 6.473, "c": 13.641}, "sites": [["Ta", "4g", 0, 0.2352, 0], ["Ta", "8l", 0, 0.2566, 0.3292], ["Mo", "2b", 0, 0.5, 0.5], ["Mo", "4i", 0, 0, 0.1677], ["Mo", "4j", 0.5, 0, 0.338], ["Au", "2c", 0.5, 0.5, 0]], "relaxed_in": "r²SCAN", "starting_structure": "a calculated one from the Alexandria database"}, "ground_state": {"method": "r²SCAN", "program": "our DFT code", "energy_above_hull_meV_per_atom": 16, "magnetic_order": "none"}, "run_times": {"this_property": ["Our DFT code, r²SCAN single point with Bader charges (12 atoms, 480 k-points): 26 s on 16 vCPUs (AMD EPYC)."]}}